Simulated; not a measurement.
{"material": "amorphous Zn₇₀In₃₀ oxide", "family": "amorphous oxide semiconductors", "design": {"base": "Zn", "second": "In", "second_percent": 30, "third": null, "third_percent": 0, "fourth": null, "fourth_percent": 0}, "nominal_atomic_percent": {"In": 13.95, "O": 53.49, "Zn": 32.56}, "method": "One cell of this glass, which learned potentials quenched from the melt and DFT then relaxed. One cell's values scatter about the glass's. Springs kept the hot anions from pairing. So fast a quench leaves more disorder than a real glass has, and the composition may really crystallise or unmix. VASP then calculated the cells in r²SCAN+rVV10 at one k-point, without spin. A cell counts as relaxed if no force is over 0.15 eV/Å. A learned potential proposes how the ions follow a strain or a field, and directions in which it slides are pinned. That can leave one cell's modulus a fifth too high. The moduli are Voigt's averages, an upper bound. Neighbours are counted within 1.32 times the cation's usual distance to its three nearest anions, and their means are over the cations. The mean bond length averages each kind of bond's median. The formation energy is from the elements' crystals and molecules, whose runs had their own cutoff and k-meshes, with no correction. The electrons' responses are plain r²SCAN's. ε∞ is from our DFT code, by perturbation theory on a 3×3×3 mesh, with the cells as VASP had relaxed them. The ions' part of κ is VASP's, with Born charges from a finite field at one k-point. The spectrum is VASP's, of independent electrons on a 3×3×3 mesh, with the empty bands raised by HSE06's shift. Tauc's line is fitted where α is 30,000 to 200,000 per cm, and no gap is given where it ends well below the cells' lowest transitions. The index is at 633 nm, from our DFT code's ε∞, with that spectrum's dispersion.", "check_against_measurements": {"summary": "Against measurements on dense films and bulk glasses of oxides and oxynitrides, this method's mean error, and its root-mean-square error in a change, were: density 1% low and 5% (45 cases); Young's modulus 18% low and 21% (29 cases); index 1% high and 3% (34 cases); dielectric constant κ 3% low and 37% (76 cases); Tauc gap 13% low and 23% (31 cases, and 1 with no value). Over amorphous materials of all sorts, they were 1% high and 2% for 50 bond lengths, and 1% high and 13% for 53 coordination numbers. No formation energy or thermal conductivity was compared. Those cases had ε∞ from VASP's finite field at one k-point, so the index and κ with our DFT code's ε∞ haven't been compared with measurements.", "properties": {"density": {"bar": "met", "least_change_taken_as_resolved": "12%"}, "Young's modulus": {"bar": "missed, with an error in a change of 21% (23% among films), against a bar of 11% and 64% for predicting no change", "least_change_taken_as_resolved": "26%"}, "refractive index": {"bar": "missed, with an error in a change of 4.1% among films, against a bar of 3.5% and 19% for predicting no change", "least_change_taken_as_resolved": "7%"}, "dielectric constant κ": {"bar": "missed, with an error in a change of 37% (45% among films), against a bar of 15% and 90% for predicting no change", "least_change_taken_as_resolved": "57%"}, "mean bond length": {"bar": "missed, with an error in a change of 2.7% among films, against a bar of 2% and 22% for predicting no change", "least_change_taken_as_resolved": "4%"}, "mean coordination number": {"bar": "missed, with an error in a change of 13% (15% among films), against a bar of 10% and 69% for predicting no change", "least_change_taken_as_resolved": "17%"}}}, "atoms_in_the_cell": {"In": 14, "O": 54, "Zn": 33}, "density_g_per_cm3": 5.654, "youngs_modulus_gpa": 84.57, "mean_coordination": 4.34, "mean_bond_length_angstrom": 2.039, "formation_energy_ev_per_atom": -1.562, "static_dielectric_constant": 12.655, "refractive_index": 2.17, "bulk_modulus_gpa": 88.43, "shear_modulus_gpa": 31.542, "electronic_dielectric_constant": 4.277, "hse06_gap_between_levels_at_gamma_ev": 2.135, "failures": [], "structure_from_the_learned_potential": {"cubic_cell_side_angstrom": 11.106, "positions_angstrom": {"In": [[10.513, 9.065, 4.465], [6.727, 10.767, 6.076], [9.544, 0.859, 7.598], [3.756, 1.524, 6.502], [4.269, 5.071, 7.75], [9.219, 4.724, 4.168], [8.956, 4.706, 0.756], [0.791, 6.334, 2.656], [2.135, 6.902, 5.979], [8.247, 1.647, 4.023], [5.981, 4.635, 2.447], [1.298, 3.642, 6.879], [0.188, 9.57, 10.646], [0.582, 0.98, 4.499]], "O": [[2.095, 8.988, 6.816], [6.606, 0.369, 4.132], [8.792, 6.384, 5.204], [4.762, 0.006, 1.658], [7.579, 3.735, 8.421], [7.326, 3.764, 3.94], [4.021, 11.085, 5.139], [1.303, 10.028, 4.042], [0.572, 5.737, 7.263], [2.074, 2.335, 5.36], [9.413, 8.688, 10.398], [5.71, 5.399, 9.342], [6.901, 8.672, 5.68], [10.175, 8.63, 6.473], [0.174, 8.062, 1.406], [8.102, 1.086, 1.836], [5.54, 0.684, 7.447], [10.018, 2.829, 4.181], [10.273, 3.102, 0.986], [3.878, 10.148, 9.502], [1.916, 10.266, 0.67], [1.372, 1.666, 2.709], [5.034, 3.224, 6.766], [5.874, 5.747, 6.415], [8.589, 6.813, 7.999], [6.989, 4.031, 0.696], [9.786, 11.09, 4.032], [10.112, 5.007, 10.059], [2.698, 7.667, 2.077], [8.035, 1.502, 6.229], [6.656, 10.605, 10.547], [2.515, 2.132, 8.039], [8.909, 8.71, 2.977], [4.776, 5.858, 1.1], [1.498, 2.231, 10.638], [2.813, 4.632, 9.411], [0.595, 7.271, 4.532], [2.852, 4.878, 6.064], [1.459, 7.962, 9.737], [9.759, 5.746, 2.389], [10.854, 2.757, 7.917], [10.447, 11.064, 0.818], [8.06, 6.622, 0.268], [6.102, 6.652, 3.43], [5.029, 2.12, 10.104], [0.103, 10.762, 8.939], [8.121, 10.283, 7.789], [4.567, 3.836, 3.694], [1.128, 4.557, 3.593], [8.948, 1.608, 9.526], [1.551, 5.416, 0.714], [3.295, 6.934, 7.877], [3.746, 7.79, 4.759], [0.079, 0.395, 6.406]], "Zn": [[5.754, 4.17, 5.212], [6.264, 6.184, 10.99], [6.517, 0.411, 1.085], [1.862, 7.373, 0.364], [0.929, 1.373, 8.91], [9.313, 1.476, 0.27], [4.336, 7.187, 2.846], [0.202, 3.178, 2.637], [9.227, 10.573, 2.249], [10.136, 6.626, 6.581], [7.162, 5.566, 7.873], [9.415, 3.485, 8.979], [7.707, 7.615, 4.065], [4.799, 0.288, 3.472], [5.394, 0.278, 9.329], [3.25, 2.626, 9.796], [0.454, 9.811, 7.268], [2.888, 9.566, 5.136], [0.594, 3.962, 10.897], [6.31, 3.51, 9.985], [8.299, 8.491, 7.086], [6.699, 2.364, 7.382], [1.124, 0.954, 0.999], [8.177, 9.991, 9.719], [9.308, 7.737, 1.335], [1.632, 6.224, 8.841], [3.059, 8.77, 8.544], [5.448, 7.358, 5.504], [1.652, 9.329, 2.328], [3.768, 10.438, 0.227], [3.386, 5.184, 0.054], [9.304, 6.841, 9.757], [2.765, 3.825, 4.224]]}}, "structure_relaxed_by_dft": {"cubic_cell_side_angstrom": 11.078, "positions_angstrom": {"In": [[10.482, 9.051, 4.459], [6.689, 10.744, 6.041], [9.511, 0.859, 7.563], [3.75, 1.512, 6.489], [4.25, 5.041, 7.735], [9.233, 4.71, 4.181], [8.945, 4.704, 0.756], [0.794, 6.329, 2.642], [2.117, 6.864, 5.952], [8.229, 1.659, 4.005], [5.979, 4.611, 2.451], [1.286, 3.619, 6.84], [0.187, 9.543, 10.622], [0.575, 0.986, 4.48]], "O": [[2.076, 8.938, 6.788], [6.579, 0.39, 4.106], [8.762, 6.359, 5.204], [4.713, 0.053, 1.65], [7.559, 3.738, 8.405], [7.337, 3.757, 3.936], [4.043, 11.027, 5.153], [1.296, 10.016, 4.029], [0.565, 5.702, 7.229], [2.077, 2.31, 5.339], [9.387, 8.679, 10.378], [5.678, 5.377, 9.328], [6.868, 8.654, 5.661], [10.134, 8.61, 6.461], [0.173, 8.052, 1.401], [8.078, 1.125, 1.83], [5.523, 0.675, 7.436], [10.028, 2.815, 4.179], [10.26, 3.103, 0.97], [3.89, 10.086, 9.465], [1.912, 10.241, 0.65], [1.388, 1.67, 2.699], [5.02, 3.21, 6.766], [5.85, 5.727, 6.406], [8.56, 6.806, 7.988], [6.98, 4.018, 0.698], [9.75, 11.069, 4.024], [10.1, 5.013, 10.026], [2.704, 7.668, 2.048], [8.011, 1.51, 6.199], [6.648, 10.583, 10.564], [2.508, 2.131, 8.019], [8.881, 8.695, 2.973], [4.755, 5.829, 1.121], [1.493, 2.219, 10.604], [2.791, 4.605, 9.401], [0.584, 7.261, 4.512], [2.847, 4.851, 6.042], [1.43, 7.943, 9.693], [9.747, 5.723, 2.396], [10.811, 2.749, 7.886], [10.407, 11.037, 0.81], [8.041, 6.605, 0.272], [6.096, 6.619, 3.42], [5.032, 2.088, 10.105], [0.074, 10.733, 8.919], [8.079, 10.277, 7.767], [4.585, 3.768, 3.685], [1.139, 4.561, 3.602], [8.885, 1.588, 9.491], [1.547, 5.406, 0.721], [3.282, 6.896, 7.855], [3.721, 7.744, 4.732], [0.076, 0.385, 6.384]], "Zn": [[5.768, 4.147, 5.211], [6.248, 6.149, 10.975], [6.467, 0.498, 1.088], [1.868, 7.365, 0.344], [0.924, 1.362, 8.879], [9.285, 1.484, 0.263], [4.328, 7.154, 2.828], [0.228, 3.19, 2.612], [9.18, 10.554, 2.238], [10.099, 6.613, 6.586], [7.138, 5.565, 7.856], [9.391, 3.487, 8.958], [7.688, 7.595, 4.064], [4.766, 0.296, 3.465], [5.413, 0.248, 9.302], [3.254, 2.589, 9.782], [0.448, 9.772, 7.264], [2.881, 9.53, 5.117], [0.608, 3.96, 10.842], [6.301, 3.49, 9.966], [8.259, 8.483, 7.084], [6.689, 2.353, 7.377], [1.111, 0.954, 0.993], [8.193, 10.038, 9.71], [9.272, 7.736, 1.325], [1.607, 6.195, 8.815], [3.053, 8.724, 8.509], [5.43, 7.324, 5.474], [1.65, 9.32, 2.319], [3.769, 10.402, 0.215], [3.379, 5.154, 0.064], [9.294, 6.844, 9.736], [2.78, 3.8, 4.198]]}}, "run_times": ["r²SCAN response to a field in our DFT code, 4 runs (99 to 101 atoms): 27 to 44 s each on one H100."]}